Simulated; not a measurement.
{"formula": "YMgCuIn", "space_group": "F-43m", "property": "Bader charges", "method": {"name": "r²SCAN, with Bader's analysis of the density", "program": "our DFT code", "known_error": "In our tests on over 100 crystals, our DFT code's and VASP's mean charges of an element differed by 0.01 e in the median, and by about 0.3 e at most, in perchlorates, where our DFT code's match a calculation with all the electrons."}, "notes": ["A Bader charge is not an oxidation state: in a salt it's usually smaller, and in an alloy it also counts how the atoms share the space.", "Our own script averages the atoms' charges, and gives any maximum of the density on a bond between two like atoms of a non-metal or metalloid to those atoms.", "Electrons between the atoms, as in an electride, count as an atom's unless the density has a maximum there."], "structure": {"cell": {"a": 6.959}, "sites": [["Y", "4a", 0, 0, 0], ["Mg", "4b", 0.5, 0.5, 0.5], ["Cu", "4c", 0.25, 0.25, 0.25], ["In", "4d", 0.75, 0.75, 0.75]], "relaxed_in": "r²SCAN", "starting_structure": "a calculated one from the Alexandria database"}, "values": {"mean_charges_e": {"Y": 1.48, "Mg": 1.51, "Cu": -1.25, "In": -1.74}, "mean_basin_volumes_Å3": {"Y": 16.7, "Mg": 6.9, "Cu": 25.6, "In": 35.1}}, "ground_state": {"method": "r²SCAN", "program": "our DFT code", "energy_above_hull_meV_per_atom": 113, "magnetic_order": "none"}, "run_times": {"this_property": ["Our DFT code, r²SCAN single point with Bader charges (4 atoms, 14×14×14 k-mesh): 12 s on 4 vCPUs (AMD EPYC)."]}}